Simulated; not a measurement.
{"formula": "Zr3Sn", "space_group": "Cmcm", "property": "Bader charges", "method": {"name": "r²SCAN, with Bader's analysis of the density", "program": "our DFT code", "known_error": "In our tests on over 100 crystals, our DFT code's and VASP's mean charges of an element differed by 0.01 e in the median, and by about 0.3 e at most, in perchlorates, where our DFT code's match a calculation with all the electrons."}, "notes": ["Sites are numbered by element in the order of the structure's list, and are given only where an element's atoms differ by 0.05 e or more.", "A Bader charge is not an oxidation state: in a salt it's usually smaller, and in an alloy it also counts how the atoms share the space.", "Our own script averages the atoms' charges, and gives any maximum of the density on a bond between two like atoms of a non-metal or metalloid to those atoms.", "Electrons between the atoms, as in an electride, count as an atom's unless the density has a maximum there.", "The values leave out spin–orbit coupling."], "values": {"mean_charges_e": {"Zr": 0.54, "Sn": -1.63}, "charges_of_unlike_sites_e": {"Zr1": 0.59, "Zr2": 0.52}, "mean_basin_volumes_Å3": {"Zr": 19.7, "Sn": 30.2}}, "structure": {"cell": {"a": 6.71, "b": 10.292, "c": 5.178}, "sites": [["Zr", "4c", 0, 0.1311, 0.25], ["Zr", "8g", 0.2269, 0.4032, 0.25], ["Sn", "4c", 0, 0.6693, 0.25]], "relaxed_in": "r²SCAN", "starting_structure": "a calculated one from the Open Quantum Materials Database"}, "ground_state": {"method": "r²SCAN", "program": "our DFT code", "energy_above_hull_meV_per_atom": 25, "magnetic_order": "none"}, "run_times": {"this_property": ["Our DFT code, r²SCAN single point with Bader charges (8 atoms, 512 k-points): 51 s on 4 vCPUs (Intel Xeon)."]}}